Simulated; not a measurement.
{"formula": "V5Te4", "space_group": "C2/m", "property": "Bader charges", "method": {"name": "r²SCAN, with Bader's analysis of the density", "program": "our DFT code", "known_error": "In our tests on over 100 crystals, our DFT code's and VASP's mean charges of an element differed by 0.01 e in the median, and by about 0.3 e at most, in perchlorates, where our DFT code's match a calculation with all the electrons."}, "notes": ["Sites are numbered by element in the order of the structure's list, and are given only where an element's atoms differ by 0.05 e or more.", "A Bader charge is not an oxidation state: in a salt it's usually smaller, and in an alloy it also counts how the atoms share the space.", "Our own script averages the atoms' charges, and gives any maximum of the density on a bond between two like atoms of a non-metal or metalloid to those atoms.", "Electrons between the atoms, as in an electride, count as an atom's unless the density has a maximum there.", "The values leave out spin–orbit coupling.", "The remaining notes are on the crystal's structure and ground state.", "r²SCAN can give a metal moments that are too large, or that the real one lacks, and can choose the wrong order.", "r²SCAN's large moments on V made several metals' volumes over 5% too large in our tests."], "caution": "The crystal's structure or ground state is in some doubt; see the notes after the results.", "values": {"mean_charges_e": {"V": 0.76, "Te": -0.95}, "charges_of_unlike_sites_e": {"V1": 0.66, "V2": 0.85, "V3": 0.73}, "mean_basin_volumes_Å3": {"V": 12.7, "Te": 33.6}}, "structure": {"cell": {"a": 13.619, "b": 4.086, "c": 9.483, "beta": 131.37}, "sites": [["V", "2a", 0, 0, 0], ["V", "4i", 0.3179, 0, 0.7072], ["V", "4i", 0.4165, 0, 0.0709], ["Te", "4i", 0.0662, 0, 0.3487], ["Te", "4i", 0.2642, 0, 0.1874]], "relaxed_in": "r²SCAN", "starting_structure": "a calculated one from the Materials Project"}, "ground_state": {"method": "r²SCAN", "program": "our DFT code", "energy_above_hull_meV_per_atom": 8, "magnetic_order": "antiferromagnetic"}, "notes_on_the_results": {"notes": ["The remaining notes are on the crystal's structure and ground state.", "The crystal's relaxation began in space group I4/m with 9 atoms in the primitive cell, and didn't keep that symmetry.", "The ground state's bands, in r²SCAN, touch or overlap only slightly, and that functional can close a real gap."]}, "run_times": {"this_property": ["Our DFT code, r²SCAN single point with Bader charges (18 atoms, 240 k-points, spin-polarised): 2.9 min on 16 vCPUs (Intel Xeon)."]}}